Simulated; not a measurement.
{"material": "amorphous Sc₀.₇La₀.₃O₁.₅ on 4H-SiC", "family": "amorphous insulators on GaN and silicon carbide", "design": {"channel": "4H-SiC", "host": "Sc", "guest": "La", "share": 0.3, "nitrogen": 0}, "what": "band alignment of amorphous Sc₀.₇La₀.₃O₁.₅ on 4H-SiC(0001)", "method": "The line-up is the mean of 10 stacks in r²SCAN, and the insulator's edges are the median of 5 vibrating cells in dielectric-dependent PBE0. All were quenched with the learned potential PET-MAD. The channel's edges are HSE06's, with spin–orbit coupling. The code is our DFT code, but for the channel's lattice and spin–orbit shift and the permittivity, which are VASP's. The interfaces are abrupt, with no interlayer. A stack has a gap if r²SCAN gives it over 0.3 eV at its one k-point. The others are averaged in, and the barriers are unsound if they are the majority. VASP is version 6.6.1, in our patched build r9 for the channel, and our patched build r10 for the permittivity. Stacks and cells of the glass are tested by their structures, with limits of our own, and those that fail are left out of the means. A stack fails if no chain of bonds leads through its insulator, if it holds a molecule of N₂, or if it partly crystallised. A cell of the glass fails for either of the last two reasons, and also counts as partly crystallised if neighbouring cations' bond-order vectors q₆ overlap by over 0.5 on average. One with a bond between two anions is also run in r²SCAN on 2×2×2 k-points, and fails unless it has a gap of at least 0.5 eV there. Any that fail several tests are counted under only one. The method's own check against measurements was made without these tests. In 1 of the 5 cells of the glass that count, the relaxation stopped with a force of over 0.1 eV/Å left. The largest is 0.35 eV/Å. PET-MAD gives forces in two ways, as the gradient of its energy and by a quicker direct prediction, which needn't agree with it. The glass alone was quenched with the gradient. The stacks, and the glasses in the method's own check against measurements, were quenched with the direct forces. On average, the middles of the stacks' films are 86% as dense as the glass. The optical permittivity is from r²SCAN in VASP.", "check_against_measurements": {"summary": "Barriers for holes were compared with 18 photoemission values from three groups, mostly of simple oxides on GaN. A change of insulator within one group's values was 0.63 eV off, against 1.03 eV for predicting no change, but among the metal oxides alone it was hardly better than predicting no change. Barriers for electrons failed the same check (1.6 eV off, no better than no change), and oxynitrides, the interface's own dipole and the other properties are unchecked.", "properties": {"barrier for holes": {"bar": "missed, with an error in a change of 0.63 eV, where 0.5 was allowed and predicting no change gives 1.03", "least_change_taken_as_resolved": "0.65 eV"}}, "failed": {"barrier for electrons": "an error in a change of 1.63 eV, against a bar of 0.50 and 1.60 for predicting no change"}}, "known_limit": "Against 12 measured cases on GaN and SiC, ten of this method's conduction edges were within about 0.8 eV, as often high as low. MgO's was about 3 eV too low, and that of an oxide of Al and Ti 1.5 eV too high. So a change in the barrier for electrons between insulators was no better than predicting none.", "caveats": ["By our own rule, a cell is partly crystallised if its cations' strongest Bragg peak is over half a perfect crystal's. Glassy ones have 0.15 to 0.4 of it, and some lie between.", "The hybrid's gaps of these glasses can miss those of real films by about 2 eV either way. Silica's is 9.9 eV against a measured 8.9 (Afanas'ev and Stesmans, 2000), and MgO's barriers on GaN are 2.3 eV for holes and 0.1 for electrons, against a measured 1.2 and 2.8 (Supardan and colleagues, 2019)."], "percent_of_stacks_with_a_gap": 100.0, "channel_gap_ev": 3.137, "values": {"electron_barrier_ev": 0.402, "hole_barrier_ev": 2.044, "insulator_gap_ev": 5.583, "density_g_cm3": 4.489, "optical_permittivity": 4.085}, "standard_errors_of_sampling": {"electron_barrier_ev": 0.136, "hole_barrier_ev": 0.099, "insulator_gap_ev": 0.105, "density_g_cm3": 0.02, "optical_permittivity": 0.022}, "tests_of_the_structures": {"stacks": {"calculated": 10, "passed": 10}, "cells_of_the_glass": {"calculated": 6, "passed": 5, "partly_crystallised": 1}}, "definitions": "The barrier for holes is the channel's valence edge less the insulator's, and that for electrons is the insulator's conduction edge less the channel's. By our own rule, the glass's valence edge passes over one filled level for every 20 anions, which in oxides usually puts it 0.2 to 0.7 eV under the highest, and with nitrogen can put it further. Its conduction edge passes over up to as many empty levels that are spread over fewer than ten atoms.", "run_times": ["r²SCAN and HSE06 on the channel's crystal in our DFT code (8 atoms): 8 s on 16 vCPUs (Intel Xeon).", "melt and quench of the insulator on the channel with PET-MAD, 10 runs (280 atoms): 699 to 2,310 s each on 16 vCPUs (AMD EPYC, Intel Xeon).", "r²SCAN relaxation of the stack in our DFT code, 10 runs (376 atoms): 178 to 380 s each on 16 vCPUs (AMD EPYC, Intel Xeon).", "melt, quench and vibrations of the glass with PET-MAD, on its energy's gradient, 6 runs (100 atoms): 1,749 to 1,962 s each on 4 vCPUs (Intel Xeon).", "r²SCAN relaxation of the glass in our DFT code, 6 runs (100 atoms): 109 to 480 s each on 16 vCPUs (AMD EPYC).", "levels of the glass in our DFT code, once with HSE06 and twice with dielectric-dependent PBE0, 6 runs (100 atoms): 213 to 398 s each on 16 vCPUs (AMD EPYC, Intel Xeon)."]}